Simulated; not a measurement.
{"formula": "RuPdPt6", "space_group": "P4/mmm", "property": "magnetic ground state among collinear orders", "method": {"name": "r²SCAN", "program": "dft", "known_error": "On metals with no moment on V to Ni or in an f shell in our tests, it told rightly whether a magnet has a net moment or is an antiferromagnet in 4 of 7, gave moments to 7 of 18 that have no magnetic order, and made weak magnets' moments several times too large. Its competing phases and elements may have used any of our builds. Put on one zero, their energies agreed within 0.13 meV per atom in nine of ten, but about one magnetic run in fifty ended in another state."}, "notes": ["The moments are spins alone, and a site's is that within a sphere whose radius is about 0.4 of its atom's shortest bond.", "A label such as Pt3 counts that element's sites, in the structure's order.", "The values with spin–orbit coupling rest on a further run, with no atom moved and the spins started along c. All the others leave it out.", "The magnetic orders were compared without spin–orbit coupling, which is strong on Ru, and can change which is lowest.", "r²SCAN can give a metal moments that are too large, or that the real one lacks, and can choose the wrong order."], "caution": "Some of these results are doubtful; see the notes after them.", "structure": {"cell": {"a": 3.925, "c": 7.835}, "sites": [["Ru", "1a", 0, 0, 0], ["Pd", "1b", 0, 0, 0.5], ["Pt", "1c", 0.5, 0.5, 0], ["Pt", "1d", 0.5, 0.5, 0.5], ["Pt", "4i", 0, 0.5, 0.2456]], "relaxed_in": "r²SCAN", "starting_structure": "a calculated one from the Alexandria database"}, "values": {"magnetic_order": "antiferromagnetic", "kind_of_order_is_decided_in_this_method": true, "net_moment_μB_per_formula_unit": 0.0, "site_moments_μB": {"Ru": [1.76, -1.76], "Pt3": [0.07, -0.07, 0.0]}, "with_spin_orbit": {"sizes_of_spin_moments_μB": {"Ru": 1.49}}, "without_it_on_the_same_k_points": {"sizes_of_spin_moments_μB": {"Ru": 1.76}}, "list_of_orders": [{"order": "the ground state's order (spins opposed in half of the Ru–Ru pairs at 3.92 Å and none at 7.86 Å)", "energy_meV_per_magnetic_atom": -20}, {"order": "spins opposed in half of the Ru–Ru pairs at 3.92 Å and all at 7.86 Å", "energy_meV_per_magnetic_atom": -2.4}, {"order": "parallel spins", "energy_meV_per_magnetic_atom": 0}, {"order": "spins opposed in none of the Ru–Ru pairs at 3.92 Å and all at 7.86 Å", "energy_meV_per_magnetic_atom": 23}, {"order": "spins opposed in all of the Ru–Ru pairs at 3.92 Å and none at 7.86 Å (0.8 μB on Ru)", "energy_meV_per_magnetic_atom": 36}]}, "ground_state": {"method": "r²SCAN", "program": "dft", "energy_above_hull_meV_per_atom": 7}, "notes_on_the_results": {"notes": ["By their coarse meshes of k-points, the list's energies can be several meV off.", "Spins are opposed in half of the Ru–Ru pairs at 3.93 Å and in all at 5.55 Å. The spins form alternating (100) layers, 3.9 Å apart.", "This is the lowest state found from eight collinear starts. The list's distances and energies, per Ru, are from rougher runs with fewer k-points, on the structure relaxed from parallel spins. With the two compared states relaxed and with the full k-points, this state lies 31 meV per Ru below parallel spins. The list leaves out further states, from +85 up."]}}